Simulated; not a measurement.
{"formula": "Ti2NbFe9", "space_group": "R-3m", "property": "magnetocrystalline anisotropy and orbital moments", "method": {"name": "r²SCAN with spin–orbit coupling, in the projected form, by second variation, summed by tetrahedra, without the spins' canting", "program": "dft", "known_error": "On 20 ferromagnetic metals in our tests, given their measured structures and orders, it had the measured easy direction for 16 and the anisotropy constant within a factor of two for 10, but another order can reverse its sign. r²SCAN has no unique form for spins that can tilt. On 60 random magnets with small cells, in the DFT code but with smearing, older PAW data and coarser k-meshes, the spin–orbit part in its multicollinear form, which we trust less, differed from the projected form's by a median of 21%, and had the other sign for 6."}, "notes": ["The anisotropy field is 2K/M, the magnetic hardness is √(K/μ₀M²), and the bound on the energy product is for a coercivity as large as that field.", "The anisotropy is for 0 K, and includes the dipolar energy. We haven't tested the orbital moments against measurements.", "An element's sites are numbered as they come in the structure.", "The remaining notes are on the crystal's structure and ground state.", "r²SCAN puts the magnetic metals Cr, Fe and Co too low in energy beside many of their compounds, so one that has been made can seem unstable, most of all where that element is among its competing phases.", "r²SCAN can give a metal moments that are too large, or that the real one lacks, and can choose the wrong order."], "caution": "Some of these results are doubtful; see the notes after them.", "values": {"anisotropy_constant_MJ_per_m3": 0.21, "anisotropy_energy_meV_per_magnetic_atom": 0.023, "easy_axis": "c", "direction_is_clear_of_the_k_point_error": true, "anisotropy_field_T": 0.41, "magnetic_hardness_parameter": 0.39, "bound_on_the_energy_product_kJ_per_m3": 293, "spin_magnetisation_T": 1.31, "orbital_moments_μB": {"spins along c": {"Ti": -0.018, "Nb": -0.028, "Fe1": 0.033, "Fe2": 0.056, "Fe3": 0.041}, "spins along a": {"Ti": -0.021, "Nb": -0.007, "Fe1": 0.042, "Fe2": 0.046, "Fe3": 0.041}}}, "structure": {"cell": {"a": 4.819, "c": 23.567}, "sites": [["Ti", "6c", 0, 0, 0.1425], ["Nb", "3a", 0, 0, 0], ["Fe", "3b", 0, 0, 0.5], ["Fe", "6c", 0, 0, 0.333], ["Fe", "18h", 0.1653, 0.8347, 0.2484]], "relaxed_in": "r²SCAN", "starting_structure": "a calculated one from the Alexandria database"}, "ground_state": {"method": "r²SCAN", "program": "dft", "energy_above_hull_meV_per_atom": 83, "magnetic_order": "ferrimagnetic"}, "notes_on_the_results": {"notes": ["Spin–orbit coupling is added to the collinear state by second variation. In r²SCAN the spin moments within atomic spheres are Ti −1.06, Nb −0.72, Fe1 2.38, Fe2 2.56, Fe3 2.54 μB. The magnetic atoms are taken to be those of Fe1, Fe2 and Fe3.", "The easy axis is c. Spins at right angles to it, along a, cost 0.0233 meV per magnetic atom more, so K = 0.213 MJ/m³, to within about 0.026 from the k-points and how they are summed.", "In meV per magnetic atom, the energy along a less that along c is made of +0.0018 from spin–orbit coupling in second variation with smearing, +0.0057 from removing the smearing and +0.0158 from the dipolar fields between the atoms (without a sample's shape). Half the change in each element's spin–orbit energy is Ti +0.0002, Nb +0.0231, Fe −0.0191. That splits what two elements cause together equally between them, and would add up to the first part if second order were exact. The shares leave out what removing the smearing adds, so they are at best a rough guide to which element causes the anisotropy.", "Orbital moments are means over a site's atoms, projected on orthogonalised (Löwdin) atomic orbitals, in second variation, and positive where parallel to the atom's spin.", "The elements' parts nearly cancel, so second variation may be far off a self-consistent result.", "The dipolar part is summed over the spin density of the run without spin–orbit coupling. It leaves out each atom's field on itself, taking an atom to be all the points that lie nearest to it. With touching spheres as the atoms, it would be +0.0164 meV per magnetic atom, in place of +0.0158.", "In its projected form, r²SCAN sees the spin density only along the direction that is being tested, so a tilt of the spins away from that direction has no exchange field. Symmetry lets the spins cant when they lie along some of these directions. The projected form leaves out the energy of that canting, which can exceed the whole anisotropy, and reverse its sign.", "By the DFT code's own check, second variation's spin–orbit part may be off even in sign, through terms of higher order in the coupling or too coarse a k-mesh.", "The finest k-mesh has 2,048 points. The directions' energies are summed on it by tetrahedra, which have no smearing but converge more slowly with the k-mesh. The density, the spin and orbital moments and the elements' shares have a Gaussian smearing of 0.1 eV. The PAW data and the cutoff, of 561 eV, are the defaults of the DFT code."]}, "run_times": {"this_property": ["r²SCAN single point (12 atoms, 256 k-points, spin-polarised): 38 s on 4 vCPUs (Intel Xeon).", "NumPy and SciPy, dipolar sum over the spin density: 10 s on 4 vCPUs (Intel Xeon).", "r²SCAN single point with force-theorem magnetic anisotropy, continued from the converged state (12 atoms, 256 k-points, 2,048-point k-mesh for the non-self-consistent bands, spin-polarised): 6.5 min on 4 vCPUs (Intel Xeon).", "Together these used 29 vCPU-minutes."]}}